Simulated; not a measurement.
{"formula": "HgTe", "space_group": "F-43m", "property": "relaxed structure and ground state", "method": {"name": "rVV10", "program": "VASP 6.6.1", "in_general": "The crystal is relaxed with density functional theory in VASP, a plane-wave PAW code, using rVV10, a nonlocal van der Waals functional, with spin. DFT starts from a learned potential's guess (PET-MAD or PET-OMat) where that lies near the starting structure, and from the starting structure too where the guess goes far. A few collinear magnetic orders are tried wherever a moment survives, and the relaxation keeps the starting symmetry unless such an order lowers it. All this is at 0 K, for perfectly ordered crystals, without zero-point energy, spin–orbit coupling or a Hubbard U. VASP gives the energies, forces and stresses, and our own optimiser moves the atoms and the cell, with the stress corrected for the finite cutoff."}, "structure": {"cell": {"a": 6.675}, "sites": [["Hg", "4a", 0, 0, 0], ["Te", "4c", 0.25, 0.25, 0.25]], "relaxed_in": "rVV10", "starting_structure": "a measured one from the Crystallography Open Database", "before_relaxation": {"space_group": "F-43m", "cell": {"a": 6.46}, "sites": [["Hg", "4a", 0, 0, 0], ["Te", "4c", 0.25, 0.25, 0.25]]}}, "values": {"volume_Å3_per_atom": 37.18, "density_g_per_cm3": 7.33, "formation_energy_eV_per_atom": -0.058, "band_gap_eV": 0.0, "magnetic_order": "none"}, "measured": ["Measured at an unlisted temperature: a = 6.460 Å (Delves and Lewis, Journal of Physics and Chemistry of Solids 24, 549, 1963; COD 1537778). The relaxed volume is 10.3% larger."], "notes_on_the_results": {"notes": ["Relaxed HgTe: space group F-43m, 2 atoms in the primitive cell, 37.18 Å³ per atom, 7.33 g/cm³", "Neighbours: Hg has 4 Te at 2.89 Å [HgTe₄ tetrahedron]. Te has 4 Hg at 2.89 Å.", "Formation energy: −0.058 eV per atom, from bcc Hg (space group Im-3m; rVV10 puts this form 18 meV per atom lower than α-Hg) and trigonal Te (space group P3_121).", "Magnetism: no moments. No lower state came from starting with parallel spins.", "Band gap (rVV10): none, or under 0.05 eV, as the valence and conduction bands touch or nearly do. The density of states at the Fermi level, averaged over about 0.1 eV, is under 0.02 per eV per atom."]}, "run_times": {"this_calculation": ["VASP, rVV10 single point, 3 runs (2 atoms, light settings): from 21 s (8×8×8 k-mesh, spin-polarised) to 31 s (8×8×8 k-mesh) on 16 vCPUs (AMD EPYC), summing to 79 s.", "The learned potential PET-OMat, finite-difference Hessian to precondition DFT's relaxation, 2 runs (2 atoms): 10 to 11 s each on 4 vCPUs (AMD EPYC).", "VASP, rVV10 relaxation, 2 runs (2 atoms, 3 steps): 56 s (9×9×9 k-mesh) and 2.0 min (11×11×11 k-mesh) on 16 vCPUs (AMD EPYC).", "VASP, rVV10 single point with band energies (2 atoms, 9×9×9 k-mesh, bands at 243 k-points): 31 s on 16 vCPUs (Intel Xeon).", "Together these used 78 vCPU-minutes."]}}